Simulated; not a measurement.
{"formula": "Ba2TmInSe5", "space_group": "Cmc2_1", "property": "phonon spectrum", "method": {"name": "harmonic phonons by finite displacements in r²SCAN+rVV10", "program": "Our DFT code for the forces and phonopy 4.13 for the interpolation, with our own scripts for the force constants and sums", "known_error": "In our tests of r²SCAN on insulators without moments, the highest optical frequency at Γ, without any longitudinal shift, was typically 1.3% from the measured one (91 crystals) and the entropy at 298 K 1.2% (62), with nine in ten within about 6 and 4%, but one soft polar mode was 30% too low."}, "notes": ["The force constants are from frozen waves at 6 distinct wavevectors, on a superlattice that is at least 8 Å across.", "The LO–TO splitting is from Born charges and ε∞ found by perturbation theory in our DFT code with r²SCAN.", "The optical frequencies at Γ are without the shift of the longitudinal modes.", "On a superlattice under 10 Å across the displacements may be off by 5% or more, since it has few of the long waves on which they rest.", "The sums over the modes are given whether or not the crystal survives to each temperature, and leave out anharmonicity and thermal expansion.", "The sums also lack the part of the 4f electrons that are held in the core.", "An instability between the calculated wavevectors could be missed, as could a weak one to a uniform strain.", "The Debye temperature is that of a Debye spectrum with the same mean frequency, and can lie far from the usual one, which rests on the sound waves.", "The dispersion's lines are in the reciprocal axes of the conventional cell, and run from Γ up to the wave that doubles the primitive cell. A point with * is interpolated, which is least sure for the lowest branches, and can make a real mode imaginary. At ζ = 0 the longitudinal modes have their shift for that direction. On a superlattice under 10 Å across, a low mode with * can be off by half or more, as one was in our test of HfVGe.", "Wavevectors q are in the reciprocal axes of the conventional cell. After ≡ comes the shortest equivalent one.", "Our tests of these vibrations against measurement had no crystal with a partly filled 4f shell in the core.", "The remaining notes are on the crystal's structure and ground state.", "Tm is calculated as trivalent, with its 4f electrons held in the core, so their moment and levels are left out. Its PAW file is pslibrary's, regenerated with an added f projector that was set by agreement with VASP.", "Tm's empty 4f level may really lie below the conduction band, and narrow the gap.", "The gap in r²SCAN+rVV10 is typically 20 to 30% too narrow, by our tests."], "structure": {"cell": {"a": 4.24, "b": 18.746, "c": 13.303}, "sites": [["Ba", "4a", 0, 0.1178, 0], ["Ba", "4a", 0, 0.1334, 0.3689], ["Tm", "4a", 0, 0.2108, 0.6641], ["In", "4a", 0, 0.4478, 0.2445], ["Se", "4a", 0, 0.0515, 0.6304], ["Se", "4a", 0, 0.2911, 0.0268], ["Se", "4a", 0, 0.3119, 0.3108], ["Se", "4a", 0, 0.3551, 0.6816], ["Se", "4a", 0, 0.495, 0.9158]], "relaxed_in": "r²SCAN+rVV10", "starting_structure": "a calculated one from the Open Quantum Materials Database"}, "values": {"has_imaginary_modes": false, "highest_frequency_cm-1": 252, "optical_frequencies_at_gamma_cm-1": [37, 43, 43, 47, 56, 57, 59, 60, 63, 63, 65, 67, 67, 71, 78, 78, 79, 88, 98, 103, 105, 106, 108, 109, 116, 116, 118, 118, 120, 122, 124, 134, 137, 138, 142, 143, 144, 153, 156, 160, 171, 173, 175, 175, 178, 183, 191, 201, 201, 240, 251], "highest_longitudinal_frequency_at_gamma_cm-1": 252, "frequencies_at_zone_boundary_cm-1": {"q = (0, 0, 1/2)": [23, 23, 28, 28, 39, 39, 52, 52, 55, 55, 61, 61, 64, 64, 69, 69, 74, 74, 80, 80, 93, 93, 106, 106, 110, 110, 111, 111, 113, 113, 122, 122, 123, 123, 137, 137, 144, 144, 146, 146, 157, 157, 169, 169, 174, 174, 176, 176, 190, 190, 201, 201, 250, 250], "q = (1, 0, 0) ≡ (0, 1, 0)": [23, 33, 35, 36, 38, 39, 48, 48, 57, 57, 59, 59, 62, 66, 67, 70, 73, 78, 82, 83, 89, 93, 101, 105, 107, 109, 109, 111, 112, 116, 119, 123, 124, 126, 135, 138, 138, 144, 144, 151, 156, 162, 163, 167, 175, 177, 180, 186, 188, 201, 201, 203, 240, 252], "q = (1, 0, 1/2) ≡ (0, 1, 1/2)": [32, 32, 37, 37, 39, 39, 47, 47, 53, 53, 63, 63, 63, 63, 72, 72, 76, 76, 78, 78, 88, 88, 106, 106, 107, 107, 111, 111, 112, 112, 122, 122, 122, 122, 138, 138, 144, 144, 146, 146, 159, 159, 164, 164, 176, 176, 183, 183, 194, 194, 201, 201, 248, 248], "q = (1/2, 1/2, 0)": [53, 54, 57, 58, 60, 62, 63, 66, 67, 70, 73, 74, 74, 76, 78, 82, 89, 92, 94, 95, 100, 101, 103, 103, 112, 114, 115, 120, 123, 127, 128, 130, 130, 133, 135, 136, 139, 140, 142, 147, 156, 156, 159, 162, 169, 171, 177, 177, 190, 195, 198, 199, 237, 241], "q = (1/2, 1/2, 1/2)": [55, 55, 58, 58, 60, 60, 65, 65, 69, 69, 72, 72, 76, 76, 80, 80, 87, 87, 95, 95, 102, 102, 108, 108, 112, 112, 116, 116, 123, 123, 130, 130, 133, 133, 135, 135, 138, 138, 145, 145, 156, 156, 160, 160, 171, 171, 176, 176, 193, 193, 198, 198, 239, 239]}, "dispersion_cm-1": {"(ζ, 0, 0)": {"ζ = 0": [0, 0, 0, 37, 43, 43, 47, 56, 57, 59, 60, 63, 63, 65, 67, 67, 71, 78, 78, 79, 88, 98, 103, 106, 106, 108, 112, 116, 116, 118, 118, 120, 122, 131, 134, 137, 138, 142, 144, 153, 156, 160, 171, 173, 174, 175, 175, 178, 183, 191, 201, 220, 240, 251], "ζ = 1/2*": [53, 55, 56, 58, 58, 61, 66, 68, 70, 71, 71, 72, 75, 75, 77, 80, 89, 92, 94, 95, 101, 101, 103, 103, 112, 113, 116, 119, 123, 126, 129, 129, 131, 133, 134, 137, 139, 139, 142, 147, 156, 156, 160, 162, 169, 171, 177, 177, 190, 195, 198, 199, 237, 241], "ζ = 1": [23, 33, 35, 36, 38, 39, 48, 48, 57, 57, 59, 59, 62, 66, 67, 70, 73, 78, 82, 83, 89, 93, 101, 105, 107, 109, 109, 111, 112, 116, 119, 123, 124, 126, 135, 138, 138, 144, 144, 151, 156, 162, 163, 167, 175, 177, 180, 186, 188, 201, 201, 203, 240, 252]}, "(0, ζ, 0)": {"ζ = 0": [0, 0, 0, 37, 43, 43, 47, 56, 57, 59, 61, 63, 63, 65, 67, 67, 72, 78, 79, 81, 89, 98, 103, 105, 106, 109, 110, 116, 116, 118, 119, 121, 122, 124, 137, 137, 138, 143, 144, 153, 155, 160, 163, 171, 175, 175, 178, 183, 186, 201, 201, 205, 240, 252], "ζ = 1/2*": [16, 18, 26, 35, 43, 43, 45, 52, 56, 56, 59, 62, 64, 65, 70, 71, 72, 77, 79, 84, 85, 97, 102, 105, 107, 109, 111, 113, 116, 116, 119, 122, 123, 124, 136, 137, 139, 143, 144, 152, 155, 161, 164, 168, 175, 178, 179, 185, 186, 201, 201, 204, 240, 252], "ζ = 1": [23, 33, 35, 36, 38, 39, 48, 48, 57, 57, 59, 59, 62, 66, 67, 70, 73, 78, 82, 83, 89, 93, 101, 105, 107, 109, 109, 111, 112, 116, 119, 123, 124, 126, 135, 138, 138, 144, 144, 151, 156, 162, 163, 167, 175, 177, 180, 186, 188, 201, 201, 203, 240, 252]}, "(0, 0, ζ)": {"ζ = 0": [0, 0, 0, 38, 43, 43, 47, 56, 57, 59, 60, 63, 63, 65, 67, 70, 71, 78, 79, 80, 88, 100, 103, 105, 106, 108, 109, 116, 116, 118, 118, 120, 123, 124, 134, 137, 142, 143, 144, 151, 156, 156, 169, 171, 173, 175, 175, 178, 188, 191, 201, 201, 249, 251], "ζ = 1/4*": [12, 15, 20, 33, 39, 47, 48, 54, 55, 56, 61, 63, 63, 64, 68, 69, 71, 78, 78, 80, 90, 96, 106, 106, 106, 109, 109, 114, 115, 116, 120, 121, 123, 123, 135, 137, 143, 144, 144, 149, 156, 157, 169, 170, 173, 175, 175, 178, 189, 191, 201, 201, 250, 251], "ζ = 1/2": [23, 23, 28, 28, 39, 39, 52, 52, 55, 55, 61, 61, 64, 64, 69, 69, 74, 74, 80, 80, 93, 93, 106, 106, 110, 110, 111, 111, 113, 113, 122, 122, 123, 123, 137, 137, 144, 144, 146, 146, 157, 157, 169, 169, 174, 174, 176, 176, 190, 190, 201, 201, 250, 250]}}, "density_of_states": {"bin_width_cm-1": 20, "percent_of_modes": [0, 3, 11, 15, 10, 14, 15, 9, 11, 4, 3, 1, 3]}, "mean_frequency_cm-1": 118, "mean_frequency_by_element_cm-1": {"Ba": 87, "Tm": 99, "In": 123, "Se": 132}, "debye_temperature_of_the_mean_frequency_K": 225, "widest_gap_cm-1": 17, "branch_groups": [{"branches": 52, "range_cm-1": [0, 220], "kinetic_energy_percent": {"Se": 56, "Ba": 23, "Tm": 12}}, {"branches": 2, "range_cm-1": [237, 252], "kinetic_energy_percent": {"Se": 52, "In": 47}}], "zero_point_energy_meV_per_atom": 21.9, "vibrational_free_energy_meV_per_atom": {"50 K": 21, "100 K": 14, "200 K": -12, "298 K": -51, "600 K": -213, "1000 K": -487}, "vibrational_entropy_J_per_K_mol_atoms": {"50 K": 6.7, "100 K": 17.7, "200 K": 32.7, "298 K": 42.2, "600 K": 59.3, "1000 K": 72.0}, "isochoric_heat_capacity_J_per_K_mol_atoms": {"50 K": 11.6, "100 K": 19.4, "200 K": 23.3, "298 K": 24.2, "600 K": 24.7, "1000 K": 24.9}, "isochoric_specific_heat_at_298_K_J_per_g_K": 0.228, "mean_on_site_force_constant_N_per_m": {"Ba": 70, "Tm": 117, "In": 141, "Se": 92}, "rms_displacement_along_one_axis_at_298_K_Å": {"Ba": 0.107, "Tm": 0.097, "In": 0.114, "Se": 0.105}, "rms_displacement_along_one_axis_at_0_K_Å": {"Ba": 0.04, "Tm": 0.036, "In": 0.042, "Se": 0.044}, "rms_displacement_by_axis_at_298_K_Å": {"Ba": {"a": 0.095, "b": 0.112, "c": 0.113}, "Tm": {"a": 0.091, "b": 0.101, "c": 0.099}, "In": {"a": 0.103, "b": 0.126, "c": 0.114}, "Se": {"a": 0.1, "b": 0.107, "c": 0.107}}}, "ground_state": {"method": "r²SCAN+rVV10", "program": "our DFT code", "energy_above_hull_meV_per_atom": 0, "magnetic_order_without_4f_moments": "none"}, "notes_on_the_results": {"notes": ["The zone's boundary is listed only where a wave doubles the cell. The softest mode there has 40% of its kinetic energy on Se, 29% on Ba, 19% on Tm and 12% on In, and moves the atoms mostly along b."]}, "run_times": {"this_property": ["Our DFT code, r²SCAN+rVV10 single point, 145 runs: from 18 s (18 atoms, 64 k-points) to 2.1 min (36 atoms, 32 k-points) on 16 vCPUs, summing to 2.1 h.", "Our DFT code, r²SCAN DFPT permittivity and Born charges with their ground state, 2 runs (18 atoms): 6.0 min (40 k-points, 80-point k-mesh for the field's response in a reduced basis) and 24 min (120 k-points, 576-point k-mesh for the field's response in a reduced basis) on 16 vCPUs (AMD EPYC).", "phonopy, phonon spectrum and thermal properties from given force constants (18 atoms): 4 s on 4 vCPUs (AMD EPYC).", "phonopy, phonon density of states from given force constants (18 atoms): 3 s on 4 vCPUs (AMD EPYC).", "phonopy, phonon dispersion from given force constants (18 atoms): 2 s on 4 vCPUs (AMD EPYC).", "Together these used 41 vCPU-hours."]}}